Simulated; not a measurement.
{"reaction": "Rh(MeCp)(cod) → Rh(cod) + MeCp", "what": "Loss of MeCp from (1,5-cyclooctadiene)(methylcyclopentadienyl)rhodium as a radical, in the gas", "ligands": {"MeCp": "methylcyclopentadienyl", "cod": "1,5-cyclooctadiene"}, "about": "Each species is calculated as one uncharged molecule in vacuum, in its lowest form found, whatever its form in a real solid, liquid or vapour. Molecules are chosen to fill series, and some have never been made.", "series": ["Loss of MeCp from M(MeCp)(cod) as a radical, in the gas", "Loss of X from Rh(cod)X as a radical, in the gas", "Loss of MeCp from Rh(MeCp)Z (Z neutral) as a radical, in the gas"], "method": {"program": "The DFT code, in Gaussian basis sets, with all electrons and scalar relativity (X2C).", "structures": "Shapes, conformers and spins were searched with the learned potential OrbMol-v2. The lowest few of each spin were then relaxed in PBE0-D3(BJ), which also gave the harmonic vibrations. That used x2c-TZVPPall on C and H, and the energies' basis on other atoms.", "energies": "Single points on those structures, each with a search for lower electronic states, in x2c-TZVPPall (quadruple zeta from K on) with added diffuse functions, and with no counterpoise correction. Open shells are unrestricted, and so is a singlet where that lowers it. Each species has the spin that is lowest in ωB97M-V, which is the main method. ωB97M(2) is a double hybrid. Its second-order term can fail badly for a partly filled d shell, above all in the first row.", "CCSD(T)": "On restricted Hartree–Fock orbitals, in x2c-TZVPPall, plus MP2's change on going to x2c-QZVPPall with added diffuse functions. Hf to Hg instead have cc-pwCVTZ-PP and cc-pwCVQZ-PP, with core potentials. The valence is correlated, with any shells just under it, and the rest is frozen. It isn't extrapolated to a complete basis.", "thermal_terms": "An ideal gas at 1 bar, of rigid rotors with PBE0-D3(BJ)'s unscaled harmonic vibrations. The entropy of modes under about 100 cm⁻¹ is damped by Grimme's formula. Only one conformer counts, so entropies and free energies of floppy molecules are rough. All the methods share these terms, and the spin–orbit shift.", "charges_and_bond_orders": "Intrinsic charges and spin populations come from the DFT code's own form of intrinsic atomic orbitals, and bond orders are Wiberg–Mayer indices in similar orbitals.", "spin_orbit_coupling": "Its shift is that of self-consistent two-component PBE0, in a triple-zeta basis with spin–orbit core potentials on heavy atoms. A light degenerate radical has its first-order lowering instead, and a free F, Cl or Br atom has its hydride's shift plus that lowering (an atom's from the DFT code's built-in PBE atom)."}, "check_against_measurements": "This reaction counts as unchecked, as the check had too few cases like it. On 30 measured transition metals' bond enthalpies (nearly all to F, Cl or methyl, and none of them to Zr or Hf), ωB97M-V is off by a mean of 18 kJ/mol (4.8%), and passes the marks that were set beforehand.", "check_of_the_search": "Of 139 random reactions that were searched again, with 2.5 times the effort and other random starts, 0 of 263 species and 2 of 32 saddles came out over 4 kJ/mol lower. The largest fall in a barrier was 41 kJ/mol (13%). The reaction enthalpies moved by a mean of 0.1 kJ/mol (0.04%). That leaves out 1 whose repeat hadn't ended.", "doubts": ["Some of these results are doubtful; see the notes after them."], "products_less_reactants": {"enthalpy_at_298_K_kJ_per_mol": {"ωB97M-V": 382.1, "PBE0-D3(BJ)": 374.2, "r²SCAN-D4": 374.5, "ωB97M(2)": 431.7, "CCSD(T)": 413.6}, "agreement": "The 5 values agree on its sign. They span 57 kJ/mol, or 15% of ωB97M-V's.", "its_parts_kJ_per_mol": {"ωB97M-V electronic energy": 398.2, "spin–orbit shift": -0.3, "PBE0-D3(BJ) zero-point energy": -19.0, "heating to 298 K": 3.1}, "PBE0-D3(BJ)_entropy_at_298_K_J_per_mol_K": 216, "ωB97M-V_Gibbs_energy_at_1_bar_kJ_per_mol": {"298 K": 318, "500 K": 273, "700 K": 228}, "D3(BJ)_dispersion's_part_of_PBE0's_value_kJ_per_mol": 26.3}, "the_broken_bond_in_PBE0-D3(BJ)": {"ligand": "MeCp", "binds": "by 5 of its 5 possible donor atoms", "distances_Å": {"Rh–C": [2.196, 2.256, 2.257, 2.264, 2.271]}, "sum_of_those_bonds'_orders": 1.06, "ligand's_intrinsic_charge_e": -0.38, "ligand's_Bader_charge_e": -0.25, "electronic_energy_to_part_the_unrelaxed_fragments_kJ_per_mol": 417, "their_relaxation_afterwards_kJ_per_mol": {"the rest": -11, "the ligand": -14}}, "ceilings_on_the_rate": {"method": "A rough ceiling, as no path was searched: the equilibrium constant, times the rate at which the two products would rejoin if every collision of hard spheres 5 Å across did so, and at most kT/h. A barrier to rejoining, a change of spin or the need to line up makes the real rate lower, perhaps by powers of ten. It's the forward rate alone, in the high-pressure limit, so a small molecule at a reactor's pressure can be far slower, and a surface far faster. The rates aren't checked against measurements, and an error of 10 kJ/mol changes one 8-fold at 300 °C. The methods share their entropies, whose error can be tenfold too, and isn't in the spread.", "200 °C": {"log10_of_the_rate_per_s": {"ωB97M-V": -21.1, "PBE0-D3(BJ)": -20.2, "r²SCAN-D4": -20.2, "ωB97M(2)": -26.5, "CCSD(T)": -24.5}, "spread_across_methods_in_powers_of_ten": 6.3, "in_ωB97M-V": {"set_by": "the products' parting", "ΔH_kJ_per_mol": 382, "log10_of_the_prefactor_of_exp(−ΔH/RT)_per_s": 21.1}}, "300 °C": {"log10_of_the_rate_per_s": {"ωB97M-V": -13.7, "PBE0-D3(BJ)": -13.0, "r²SCAN-D4": -13.0, "ωB97M(2)": -18.2, "CCSD(T)": -16.6}, "spread_across_methods_in_powers_of_ten": 5.2, "in_ωB97M-V": {"set_by": "the products' parting", "ΔH_kJ_per_mol": 381, "log10_of_the_prefactor_of_exp(−ΔH/RT)_per_s": 21.0}}, "400 °C": {"log10_of_the_rate_per_s": {"ωB97M-V": -8.5, "PBE0-D3(BJ)": -7.9, "r²SCAN-D4": -7.9, "ωB97M(2)": -12.4, "CCSD(T)": -11.0}, "spread_across_methods_in_powers_of_ten": 4.5, "in_ωB97M-V": {"set_by": "the products' parting", "ΔH_kJ_per_mol": 380, "log10_of_the_prefactor_of_exp(−ΔH/RT)_per_s": 21.0}}}, "species": [{"species": "Rh(MeCp)(cod)", "name": "(1,5-cyclooctadiene)(methylcyclopentadienyl)rhodium", "formula": "C14H19Rh", "spin": "singlet", "spins_tried": ["singlet", "triplet"], "starts_relaxed": {"by the learned potential": 54, "by DFT, until clearly higher": 6}, "in_PBE0-D3(BJ)": {"bonds_to_the_centre": [{"ligand": "MeCp", "count": 1, "binds": "by 5 of its 5 possible donor atoms", "distances_Å": {"Rh–C": [2.196, 2.256, 2.257, 2.264, 2.271]}, "sum_of_those_bonds'_orders": 1.06, "ligand's_intrinsic_charge_e": -0.38}, {"ligand": "cod", "count": 1, "binds": "by 4 of its 4 possible donor atoms", "distances_Å": {"Rh–C": [2.097, 2.097, 2.103, 2.112]}, "sum_of_those_bonds'_orders": 2.03, "ligand's_intrinsic_charge_e": -0.34}], "angles_degrees": {"MeCp–Rh–cod": [180]}, "centre's_charge_e": {"intrinsic": 0.72, "Bader": 0.48}, "dipole_moment_D": 0.42, "highest_filled_level_eV": -5.41, "orbital_gap_eV": 5.2, "zero_point_energy_kJ_per_mol": 774.8, "entropy_at_298_K_J_per_mol_K": 484, "strongest_harmonic_infrared_bands_[cm⁻¹,km/mol]": [[807, 51], [3003, 140], [3061, 106], [3095, 57], [3150, 68]], "atoms_Å": "Rh 0.000 0.000 0.000; C -0.415 1.226 -1.848; C 0.685 1.804 -1.170; C 0.776 3.200 -0.657; C 1.751 0.845 -1.174; C 1.307 -0.320 -1.821; C -0.057 -0.107 -2.192; H -1.362 1.705 -2.043; H 1.408 3.257 0.230; H -0.208 3.591 -0.399; H 1.211 3.861 -1.412; H 2.729 1.003 -0.744; H 1.877 -1.222 -1.978; H -0.683 -0.813 -2.718; C -1.836 0.710 2.275; C -2.338 -0.670 1.858; C -1.672 -1.139 0.578; C -0.515 -1.953 0.565; C 0.226 -2.409 1.796; C 0.511 -1.253 2.752; C 0.654 0.061 2.008; C -0.421 0.959 1.816; H -1.927 0.856 3.360; H -2.468 1.472 1.812; H -2.164 -1.404 2.648; H -3.420 -0.641 1.713; H -2.335 -1.232 -0.277; H -0.396 -2.611 -0.293; H 1.175 -2.838 1.466; H -0.316 -3.221 2.302; H 1.427 -1.454 3.312; H -0.280 -1.163 3.501; H 1.648 0.496 2.031; H -0.163 2.012 1.724"}}, {"species": "Rh(cod)", "name": "(1,5-cyclooctadiene)rhodium", "formula": "C8H12Rh", "spin": "doublet", "⟨S²⟩_in_ωB97M-V": 0.755, "spins_tried": ["doublet", "quartet"], "starts_relaxed": {"by the learned potential": 46, "by DFT, until clearly higher": 3}, "in_PBE0-D3(BJ)": {"bonds_to_the_centre": [{"ligand": "cod", "count": 1, "binds": "by 4 of its 4 possible donor atoms", "distances_Å": {"Rh–C": [2.103, 2.104, 2.114, 2.114]}, "sum_of_those_bonds'_orders": 2.13, "ligand's_intrinsic_charge_e": -0.33}], "centre's_charge_e": {"intrinsic": 0.33, "Bader": 0.21}, "centre's_intrinsic_spin_population": 0.81, "dipole_moment_D": 0.4, "highest_filled_level_eV": -4.47, "orbital_gap_eV": 3.42, "zero_point_energy_kJ_per_mol": 474.7, "entropy_at_298_K_J_per_mol_K": 380, "strongest_harmonic_infrared_bands_[cm⁻¹,km/mol]": [[3010, 93], [3062, 80], [3096, 35], [3113, 35], [3131, 55]], "atoms_Å": "Rh 0.000 0.000 0.000; C 2.752 0.582 0.831; C 1.909 1.163 1.984; C 0.442 0.798 1.907; C -0.519 1.597 1.267; C -0.225 2.876 0.525; C 0.980 2.790 -0.433; C 1.177 1.416 -1.039; C 2.004 0.435 -0.469; H 3.103 -0.412 1.118; H 3.654 1.194 0.697; H 2.321 0.809 2.931; H 2.005 2.251 2.006; H 0.081 0.111 2.671; H -1.553 1.482 1.590; H -0.075 3.708 1.225; H -1.118 3.128 -0.052; H 1.893 3.085 0.087; H 0.843 3.522 -1.232; H 0.975 1.332 -2.105; H 2.393 -0.333 -1.137"}}, {"species": "MeCp", "name": "methylcyclopentadienyl radical", "formula": "C6H7", "smiles": "CC1=CC=C[CH]1", "spin": "doublet", "⟨S²⟩_in_ωB97M-V": 0.765}], "notes_on_the_results": {"doubts": ["ωB97M-V's reaction energy is 32 kJ/mol below CCSD(T)'s 430 (both electronic), so the main value is unsure.", "The reaction energy by ωB97M(2) lies 50 kJ/mol outside the range of ωB97M-V, PBE0-D3(BJ) and r²SCAN-D4. Either side may be wrong, as where one determinant describes a species badly."]}, "run_times": ["search over shapes, conformers and spins, with the learned potential OrbMol-v2, 3 runs (13 to 34 atoms): 31 to 253 s each on 4 vCPUs (AMD EPYC).", "PBE0-D3(BJ) relaxations and vibrations, in the DFT code (34 atoms): 925 s on 16 vCPUs (AMD EPYC).", "single points in four functionals, with PBE0's charges and bond orders, in the DFT code (34 atoms): 353 s on 16 vCPUs (AMD EPYC).", "PBE0-D3(BJ) relaxations and vibrations, in the DFT code (21 atoms): 564 s on 8 vCPUs (AMD EPYC).", "single points in four functionals, with PBE0's charges and bond orders, in the DFT code (21 atoms): 343 s on 8 vCPUs (AMD EPYC).", "PBE0-D3(BJ) relaxations and vibrations, in the DFT code (13 atoms): 57 s on 4 vCPUs (AMD EPYC).", "single points in four functionals, with PBE0's charges and bond orders, in the DFT code (13 atoms): 67 s on 4 vCPUs (AMD EPYC).", "PBE0 single points without and with spin–orbit coupling, in the DFT code (34 atoms): 20 s on 16 vCPUs (AMD EPYC).", "CCSD(T) in a triple-zeta basis, and MP2 in a quadruple-zeta one, in the DFT code, 2 runs (21 to 34 atoms): 117 to 154 s each on one H200.", "PBE0 single points without and with spin–orbit coupling, in the DFT code (21 atoms): 114 s on 8 vCPUs (AMD EPYC).", "PBE0 single points without and with spin–orbit coupling, in the DFT code (13 atoms): 19 s on 4 vCPUs (AMD EPYC).", "CCSD(T) in a triple-zeta basis, and MP2 in a quadruple-zeta one, in the DFT code (13 atoms): 118 s on 16 vCPUs (AMD EPYC).", "PBE0-D3(BJ) single points of the two unrelaxed fragments, in the DFT code (21 atoms): 18 s on 8 vCPUs (AMD EPYC)."]}